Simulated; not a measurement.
{"property": "hyperfine couplings of a paramagnetic defect, as ESR and ENDOR would see them", "host": "zircon, ZrSiO₄", "formula": "ZrSiO4", "defect": "F on a site of O next to a vacancy of Zr", "symbol": "F_O–v_Zr", "charge": 0, "spin_S": "1/2", "method": "Every coupling is calculated by DFT, and not measured, in the plane-wave PAW program VASP 6.6.1 (a patched build), with the tensors as in Szász, Hornos, Marsman and Gali (Phys. Rev. B 88, 075202). Each is under its method's name: the screened hybrid HSE06; DD-PBE0, an unscreened hybrid with a share of 1/ε∞ = 0.257 of exact exchange (with ε∞ from r²SCAN in our DFT code); the meta-GGA r²SCAN; or the GGA PBEsol. With less exact exchange a trapped carrier tends to spread further. The cell has 180 sites, on r²SCAN's lattice from our DFT code, with the Γ point alone, a cutoff of 400 eV and the PAW files F, O, Si_GW and Zr_sv_GW. The starting structure and the spin came from an earlier search over sites, shapes and spins, in r²SCAN and HSE06 in our DFT code. HSE06 relaxed it at that spin, aiming at forces under 0.05 eV/Å. Each method was then made self-consistent at that one structure and spin, from HSE06's orbitals. The contact term includes VASP's perturbative term for the core's polarisation at F and O, which VASP finds with a GGA's potential in every method. It leaves out the frozen core's polarisation at Si and Zr. The calculation is scalar-relativistic, with no spin–orbit coupling, and so has no g shift and no orbital term. It has no vibrations either. Nuclear spins, moments and abundances are from EasySpin's table, after Stone (IAEA INDC(NDS)-0658 and 0650).", "lab_check": "For nuclei other than transition-metal guests' own, the method passed its check against 73 measured couplings of 45 centres: HSE06's median error in a coupling's size was 7%, with 65 within 30%. DD-PBE0's was 7%, r²SCAN's 10% and PBEsol's 19%. HSE06's median error in 16 measured quadrupole couplings' sizes was 8%, and 58 of 71 centres had the point group of their source's model. Signs weren't checked, and many of the measured values were read from abstracts or from others' tables. Another 8 measured centres have no finished calculation.", "known_error": "In tests in HSE06 on a few centres, the largest coupling of the atom with the most spin changed by up to 7% in a cell twice as large (5 centres, in SiC, AlN, Si₃N₄ and HfO₂), by up to 3% with a higher cutoff and finer grids (9 centres), and by under 1% when relaxed further (10). In the first two of those tests, weaker couplings changed by up to 11% and 6%. All of those were at the Γ point. For five more centres in smaller cells of InGaZnO₄, In₂O₃ and ZnO, three of them at a mean-value point, the higher cutoff and finer grids changed none by over 4%. In narrower gaps the spin reaches further, and the errors are larger: for Se⁺ in Si, in PBEsol, 512 sites on a mesh changed the nearest Si's coupling by about 20%, and a weaker one by over a factor of two. Each PAW file was tested on a few small radicals or free ions, against all-electron X2C in PySCF in the same functional, with the coupling's operator by our own code. Each isotope below has VASP's error in a for the worst test with s-like spin, and for the worst with pure p or d spin, whose a comes from polarisation alone, where there was such a test. Those errors are percentages of the all-electron HSE06 value, and a positive one lies on the side away from zero. With p or d spin, much of r²SCAN's and PBEsol's difference from HSE06 in a is this error in the core's treatment, so b and the atoms' spins compare the functionals more fairly. The field gradients weren't tested in that way. Quadrupole couplings of B, Zn, Ga, Ge and In may be somewhat off. Searching 61 defects again, with three times the random moves, found a lower state at 7 of their 183 stable charges (4%).", "definitions": "Couplings are for H = S·A·I, with the state's whole spin S, and include the sign of the isotope's magnetic moment. The isotropic part a is the contact term. The axial part b is half of the dipolar principal value of largest size, so an axial tensor has a + 2b along its axis and a − b across it. At g = 2, 28.0 MHz splits a line by 1 mT. Vzz is the electric field gradient's principal value of largest size, and η is |Vxx − Vyy|/|Vzz|. In the methods other than HSE06, b and Vzz are from the principal values whose axes lie nearest to HSE06's. An atom's spin is the net spin, in electrons, of all the space that is nearer to it than to any other atom, so a vacancy's is shared among its neighbours. The parts by angular momentum are those within its PAW sphere, which misses much of a diffuse orbital and can take in some of a neighbour's. Places are in Å from the defect's middle. They and the axes are in the Cartesian frame of the primitive cell below. A small v is a vacancy.", "notes": ["In the search this charge was never the lowest, at any Fermi level in the gap, so it would be seen only out of equilibrium, as after light or irradiation.", "A small a of Zr is rough, and wasn't used in finding the point group. The couplings were calculated with VASP's fine grid doubled. "], "structure_in_HSE06": {"in_words": "One F lies on a 3-fold site of O, with 1 Si at 1.62 Å and 1 Zr at 2.48 Å. An 8-fold site of Zr is empty, 2.20 Å from the F. Of the host's other atoms, these have drawn together: O–O from 2.85 to 1.45 Å.", "atoms_as_element_x_y_z_spin": ["F 1.06 0.01 -0.28 0.00", "Si 2.34 0.00 -1.28 0.00", "O -1.44 -1.55 1.30 0.00", "O -1.11 2.04 0.81 0.90", "O -3.29 0.03 -0.03 0.00", "O -2.08 -0.61 2.21 0.00", "O 3.47 0.00 -0.14 0.00", "O -1.05 -1.33 -1.76 0.00", "Zr 2.32 0.00 1.85 0.00", "O -1.04 1.34 -1.82 0.00", "O 0.41 0.05 2.39 0.01", "O 2.28 1.22 -2.33 0.00", "O 2.28 -1.23 -2.32 0.00", "O 2.23 -2.07 1.34 0.00", "O 2.25 2.06 1.36 0.00", "Si -1.06 -0.01 -2.67 0.00"]}, "spin_on_all_atoms_by_element": {"HSE06": {"F": 0.0, "O": 1.01, "Si": -0.01, "Zr": -0.01}, "DD-PBE0": {"F": 0.0, "O": 1.01, "Si": -0.01, "Zr": -0.01}, "r²SCAN": {"F": 0.0, "O": 1.02, "Si": -0.01, "Zr": -0.01}, "PBEsol": {"F": 0.0, "O": 1.02, "Si": -0.01, "Zr": -0.01}}, "isotopes": {"¹⁹F": {"I": "1/2", "γ/2π_MHz/T": 40.078, "natural_abundance_percent": 100.0, "tests_on_radicals": {"with s-like spin": {"all_electron_a_in_HSE06_MHz": 999, "VASP's_error_percent": {"HSE06": -1, "r²SCAN": 7, "PBEsol": 0}}, "with pure p spin": {"all_electron_a_in_HSE06_MHz": 153, "VASP's_error_percent": {"HSE06": 32, "r²SCAN": 205, "PBEsol": 59}}, "VASP's_error_in_b_in_HSE06_percent": 1}}, "¹⁷O": {"I": "5/2", "γ/2π_MHz/T": -5.774, "Q_barn": -0.0256, "natural_abundance_percent": 0.038, "tests_on_radicals": {"with s-like spin": {"all_electron_a_in_HSE06_MHz": -275, "VASP's_error_percent": {"HSE06": 3, "r²SCAN": 15, "PBEsol": 6}}, "with pure p spin": {"all_electron_a_in_HSE06_MHz": -58.8, "VASP's_error_percent": {"HSE06": 5, "r²SCAN": 69, "PBEsol": 19}}, "VASP's_error_in_b_in_HSE06_percent": 2}}, "²⁹Si": {"I": "1/2", "γ/2π_MHz/T": -8.465, "natural_abundance_percent": 4.6832, "tests_on_radicals": {"with s-like spin": {"all_electron_a_in_HSE06_MHz": -416, "VASP's_error_percent": {"HSE06": 1, "r²SCAN": -5, "PBEsol": 2}}, "with pure p spin": {"all_electron_a_in_HSE06_MHz": -145, "VASP's_error_percent": {"HSE06": 3, "r²SCAN": -15, "PBEsol": 8}}, "VASP's_error_in_b_in_HSE06_percent": -1}}, "⁹¹Zr": {"I": "5/2", "γ/2π_MHz/T": -3.975, "Q_barn": -0.176, "natural_abundance_percent": 11.22, "tests_on_radicals": {"with pure d spin": {"all_electron_a_in_HSE06_MHz": 241, "VASP's_error_percent": {"HSE06": 16, "r²SCAN": 58}}, "with s-like spin": {"all_electron_a_in_HSE06_MHz": -255, "VASP's_error_percent": {"HSE06": -12, "r²SCAN": -9, "PBEsol": -10}}, "VASP's_error_in_b_in_HSE06_percent": 0}}}, "about_the_shells": "No symmetry was imposed on the runs. The approximate point group has those of the crystal's operations that keep the nearby atoms within 0.07 Å (0.2 Å in a flexible network, if its bonds match), and the main spins and their couplings within 15%, in HSE06 or on a mesh if one was run. Spins and tensors are averaged over it, since the supercell and its k-point often have less symmetry than the defect. Where they split like nuclei by more than that, the group found is too low. A shell is the nuclei of one element that lie about as far from the defect's middle and whose principal values match within about 5% of the largest, by symmetry or by chance. Its values are their mean, and its place, neighbours and axis are those of one of them. Only the defect's own atoms, those with the most spin and the most strongly coupled are given, and none that lies nearly as close to the defect's image in the next cell. The values are for one frozen structure, whose spin can be gathered on fewer atoms than ESR finds. A real centre that hops or tunnels between like distortions shows their average, and one on another of the host's sites may differ.", "approximate_point_group": "C1", "shells": [{"nucleus": "¹⁹F", "count": 1, "role": "the defect's own", "place_Å": "1.06 0.01 -0.28", "from_the_nearest_atom_with_the_most_spin_Å": 3.17, "neighbours": "1 Si at 1.62 Å and 1 Zr at 2.48 Å", "spin_on_each_atom": {"HSE06": 0.001, "DD-PBE0": 0.001, "r²SCAN": 0.0, "PBEsol": 0.0}, "isotropic_a_MHz": {"HSE06": -0.4, "DD-PBE0": -0.35, "r²SCAN": -1.58, "PBEsol": -2.22}, "core's_part_of_a_in_HSE06_MHz": -0.45, "axial_b_MHz": {"HSE06": 2.77, "DD-PBE0": 2.78, "r²SCAN": 2.6, "PBEsol": 1.94}, "principal_values_in_HSE06_MHz": [5.14, -3.2, -3.15], "axis_of_b_in_HSE06": "-0.66 0.68 0.32"}, {"nucleus": "¹⁷O", "count": 1, "role": "the one with the most spin in HSE06", "place_Å": "-1.11 2.04 0.81", "neighbours": "1 Si at 1.69 Å and 1 Zr at 2.41 Å", "spin_on_each_atom": {"HSE06": 0.897, "DD-PBE0": 0.9, "r²SCAN": 0.827, "PBEsol": 0.645}, "spin_in_its_sphere_in_HSE06": {"s": 0.011, "p": 0.704}, "isotropic_a_MHz": {"HSE06": -39.7, "DD-PBE0": -40.4, "r²SCAN": -89.0, "PBEsol": -17.5}, "core's_part_of_a_in_HSE06_MHz": 111, "axial_b_MHz": {"HSE06": -132, "DD-PBE0": -132, "r²SCAN": -123, "PBEsol": -93.4}, "principal_values_in_HSE06_MHz": [-303, 93.6, 90.2], "axis_of_b_in_HSE06": "0.99 -0.11 0.07", "quadrupole_coupling_eQVzz/h_MHz": {"HSE06": -14.9, "DD-PBE0": -15.0, "r²SCAN": -13.7, "PBEsol": -9.67}, "η_in_HSE06": 0.31}, {"nucleus": "²⁹Si", "count": 1, "place_Å": "-1.06 3.39 1.83", "from_the_nearest_atom_with_the_most_spin_Å": 1.69, "neighbours": "4 O at 1.60 to 1.69 Å", "spin_on_each_atom": {"HSE06": -0.005, "DD-PBE0": -0.005, "r²SCAN": -0.01, "PBEsol": -0.006}, "spin_in_its_sphere_in_HSE06": {"s": -0.004, "p": -0.009, "d": 0.002}, "isotropic_a_MHz": {"HSE06": 32.9, "DD-PBE0": 32.8, "r²SCAN": 34.5, "PBEsol": 29.2}, "axial_b_MHz": {"HSE06": -0.99, "DD-PBE0": -0.99, "r²SCAN": -0.86, "PBEsol": -0.67}, "principal_values_in_HSE06_MHz": [34.4, 33.5, 30.9], "axis_of_b_in_HSE06": "0.05 0.62 0.79"}, {"nucleus": "¹⁷O", "count": 1, "place_Å": "-3.13 3.28 -0.76", "from_the_nearest_atom_with_the_most_spin_Å": 2.84, "neighbours": "1 Si at 1.63 Å and 2 Zr at 2.13 to 2.29 Å", "spin_on_each_atom": {"HSE06": 0.02, "DD-PBE0": 0.019, "r²SCAN": 0.027, "PBEsol": 0.032}, "spin_in_its_sphere_in_HSE06": {"s": 0.001, "p": 0.018}, "isotropic_a_MHz": {"HSE06": -4.06, "DD-PBE0": -4.07, "r²SCAN": -5.15, "PBEsol": -2.73}, "core's_part_of_a_in_HSE06_MHz": 2.96, "axial_b_MHz": {"HSE06": -3.9, "DD-PBE0": -3.83, "r²SCAN": -5.01, "PBEsol": -5.3}, "principal_values_in_HSE06_MHz": [-11.9, -0.22, -0.1], "axis_of_b_in_HSE06": "0.60 -0.58 0.54", "quadrupole_coupling_eQVzz/h_MHz": {"HSE06": 2.95, "DD-PBE0": 2.94, "r²SCAN": 2.68, "PBEsol": 2.49}, "η_in_HSE06": 0.9}, {"nucleus": "¹⁷O", "count": 1, "place_Å": "0.17 3.30 2.86", "from_the_nearest_atom_with_the_most_spin_Å": 2.72, "neighbours": "1 Si at 1.61 Å and 2 Zr at 2.15 to 2.28 Å", "spin_on_each_atom": {"HSE06": 0.024, "DD-PBE0": 0.024, "r²SCAN": 0.036, "PBEsol": 0.041}, "spin_in_its_sphere_in_HSE06": {"p": 0.023}, "isotropic_a_MHz": {"HSE06": -1.78, "DD-PBE0": -1.78, "r²SCAN": -3.36, "PBEsol": -0.62}, "core's_part_of_a_in_HSE06_MHz": 3.76, "axial_b_MHz": {"HSE06": -4.82, "DD-PBE0": -4.7, "r²SCAN": -6.58, "PBEsol": -6.9}, "principal_values_in_HSE06_MHz": [-11.4, 3.13, 2.95], "axis_of_b_in_HSE06": "0.08 0.73 0.68", "quadrupole_coupling_eQVzz/h_MHz": {"HSE06": -2.7, "DD-PBE0": -2.71, "r²SCAN": -2.38, "PBEsol": -2.07}, "η_in_HSE06": 0.9}, {"nucleus": "¹⁷O", "count": 1, "place_Å": "-2.29 3.35 2.86", "from_the_nearest_atom_with_the_most_spin_Å": 2.71, "neighbours": "1 Si at 1.61 Å and 2 Zr at 2.14 to 2.28 Å", "spin_on_each_atom": {"HSE06": 0.021, "DD-PBE0": 0.02, "r²SCAN": 0.031, "PBEsol": 0.046}, "spin_in_its_sphere_in_HSE06": {"p": 0.02}, "isotropic_a_MHz": {"HSE06": -1.08, "DD-PBE0": -1.08, "r²SCAN": -2.37, "PBEsol": -0.65}, "core's_part_of_a_in_HSE06_MHz": 3.26, "axial_b_MHz": {"HSE06": -4.25, "DD-PBE0": -4.14, "r²SCAN": -5.74, "PBEsol": -7.71}, "principal_values_in_HSE06_MHz": [-9.58, 3.28, 3.05], "axis_of_b_in_HSE06": "-0.02 0.70 0.71", "quadrupole_coupling_eQVzz/h_MHz": {"HSE06": -2.7, "DD-PBE0": -2.71, "r²SCAN": -2.39, "PBEsol": -2.04}, "η_in_HSE06": 0.99}, {"nucleus": "⁹¹Zr", "count": 1, "place_Å": "-1.06 3.24 -1.28", "from_the_nearest_atom_with_the_most_spin_Å": 2.41, "neighbours": "8 O at 1.98 to 2.41 Å", "spin_on_each_atom": {"HSE06": -0.008, "DD-PBE0": -0.008, "r²SCAN": -0.009, "PBEsol": -0.008}, "spin_in_its_sphere_in_HSE06": {"s": -0.001, "d": -0.005}, "isotropic_a_MHz": {"HSE06": 6.92, "DD-PBE0": 7.32, "r²SCAN": 6.66, "PBEsol": 5.91}, "axial_b_MHz": {"HSE06": 0.27, "DD-PBE0": 0.27, "r²SCAN": 0.38, "PBEsol": 0.34}, "principal_values_in_HSE06_MHz": [7.47, 6.86, 6.45], "axis_of_b_in_HSE06": "-0.21 -0.64 0.74", "quadrupole_coupling_eQVzz/h_MHz": {"HSE06": -47.7, "DD-PBE0": -48.0, "r²SCAN": -46.1, "PBEsol": -41.8}, "η_in_HSE06": 0.53}, {"nucleus": "⁹¹Zr", "count": 1, "place_Å": "-1.07 3.29 4.78", "from_the_nearest_atom_with_the_most_spin_Å": 4.16, "neighbours": "8 O at 2.13 to 2.28 Å", "spin_on_each_atom": {"HSE06": 0.0, "DD-PBE0": 0.0, "r²SCAN": 0.0, "PBEsol": 0.0}, "isotropic_a_MHz": {"HSE06": 0.88, "DD-PBE0": 0.82, "r²SCAN": 0.84, "PBEsol": 1.01}, "axial_b_MHz": {"HSE06": -0.14, "DD-PBE0": -0.14, "r²SCAN": -0.18, "PBEsol": -0.2}, "principal_values_in_HSE06_MHz": [1.15, 0.88, 0.59], "quadrupole_coupling_eQVzz/h_MHz": {"HSE06": -15.4, "DD-PBE0": -15.5, "r²SCAN": -15.8, "PBEsol": -15.1}, "η_in_HSE06": 0.47}], "agreement_between_methods": {"about": "Each is against HSE06. The overlap is 1 − Σ|s − s′|/Σ(|s| + |s′|) over all atoms, and is 1 where their spins are the same. The counts and the mean are over the shells above that have a principal value of 5 MHz or more in HSE06, and the mean is of the changes' sizes, in the principal value whose axis lies nearest to that of HSE06's largest. DD-PBE0 has nearly HSE06's share of exact exchange in this host, so their agreement is little test.", "DD-PBE0": {"overlap_of_the_atoms'_spins": 1.0, "shells_with_the_same_sign_of_a": "7 of 7", "same_strongest_shell": true, "mean_change_in_the_largest_principal_value_percent": 2}, "r²SCAN": {"overlap_of_the_atoms'_spins": 0.92, "shells_with_the_same_sign_of_a": "7 of 7", "same_strongest_shell": true, "mean_change_in_the_largest_principal_value_percent": 23}, "PBEsol": {"overlap_of_the_atoms'_spins": 0.75, "shells_with_the_same_sign_of_a": "7 of 7", "same_strongest_shell": true, "mean_change_in_the_largest_principal_value_percent": 33}}, "host_crystal": {"space_group": "I4_1/amd", "primitive_cell_Å": ["3.3114 3.3114 2.9940", "-3.3114 -3.3114 2.9940", "3.3114 -3.3114 -2.9940"], "supercell_matrix": [[-3, -2, -2], [2, 0, -1], [0, -1, 2]], "nearest_image_Å": 13.8}, "run_times": ["a rough start in PBEsol or PBEsol+U, an HSE06 relaxation, and the couplings in HSE06 and then in the three other methods, in VASP (179 atoms): 31,395 s on 16 vCPUs (AMD EPYC)."]}